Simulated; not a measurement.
{"formula": "Ni2Pd3O8", "space_group": "C2/m", "property": "magnetic ground state among collinear orders", "method": {"name": "r²SCAN+U (U = 2.4 eV on Ni)", "program": "dft", "known_error": "On oxides and halides with a U in our tests, it told rightly whether a magnet has a net moment or is an antiferromagnet in 158 of 184, missed measured ordered moments by 0.3 μB on average, and gave an order to 10 of 11 that really have none. Its competing phases and elements may have used one too. Put on one zero, their energies agreed within 0.13 meV per atom in nine of ten, but about one magnetic run in fifty ended in another state."}, "notes": ["The moments are spins alone, and a site's is that within a sphere whose radius is about 0.4 of its atom's shortest bond.", "A label such as O2 counts that element's sites, in the structure's order.", "In our tests on oxides of divalent Mn or Ni, the gap in r²SCAN with a U was mostly too narrow, by up to 1.8 eV."], "caution": "Some of these results are doubtful; see the notes after them.", "structure": {"cell": {"a": 9.408, "b": 5.925, "c": 5.149, "beta": 97.36}, "sites": [["Ni", "4i", 0.2945, 0, 0.9416], ["Pd", "2a", 0, 0, 0], ["Pd", "4h", 0, 0.2526, 0.5], ["O", "4i", 0.1095, 0, 0.3547], ["O", "4i", 0.3865, 0, 0.6247], ["O", "8j", 0.1249, 0.2317, 0.8515]], "relaxed_in": "r²SCAN+U (U = 2.4 eV on Ni)", "starting_structure": "a calculated one from the Alexandria database"}, "values": {"magnetic_order": "antiferromagnetic", "kind_of_order_is_decided_in_this_method": true, "net_moment_μB_per_formula_unit": 0.0, "site_moments_μB": {"Ni": [1.64, -1.64], "O2": [0.05, -0.05]}, "list_of_orders": [{"order": "the ground state's order (spins opposed in all of the Ni–Ni pairs at 3.15 Å, all at 3.84 Å and none at 5.15 Å)", "energy_meV_per_magnetic_atom": -12.3}, {"order": "spins opposed in all of the Ni–Ni pairs at 3.15 Å, all at 3.84 Å and all at 5.15 Å", "energy_meV_per_magnetic_atom": -10.7}, {"order": "spins opposed in all of the Ni–Ni pairs at 3.15 Å, none at 3.84 Å and all at 5.15 Å", "energy_meV_per_magnetic_atom": -9.6}, {"order": "spins opposed in all of the Ni–Ni pairs at 3.15 Å, none at 3.84 Å and none at 5.15 Å", "energy_meV_per_magnetic_atom": -7.9}, {"order": "parallel spins", "energy_meV_per_magnetic_atom": 0}]}, "ground_state": {"method": "r²SCAN+U", "program": "dft", "energy_above_hull_meV_per_atom": 35}, "notes_on_the_results": {"notes": ["By their coarse meshes of k-points, the list's energies can be several meV off.", "Spins are opposed in all of the Ni–Ni pairs at 3.16 Å and in all at 3.84 Å. The spins form alternating (110) layers, 2.1 to 2.9 Å apart.", "This is the lowest state found from 13 collinear starts. The list's distances and energies, per Ni, are from rougher runs with fewer k-points, on the structure relaxed from parallel spins. With the two compared states relaxed and with the full k-points, this state lies 12.6 meV per Ni below parallel spins. The list leaves out further states, from −7.6 up."]}}